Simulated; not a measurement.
{"formula": "Rb2LiNbS4", "space_group": "P-1", "property": "spin–orbit splittings at the band edges", "method": {"name": "r²SCAN with spin–orbit coupling", "program": "dft", "known_error": "In our tests on 11 semiconductors with no atom heavier than tellurium, r²SCAN's split-off energies were typically 5% under the measured ones (in Carrier and Wei, arXiv:cond-mat/0403409), while its gaps are usually too narrow, and its spin splittings have had only one test against measurement (Sakano et al., arXiv:1205.3005)."}, "notes": ["The bands, and so the gap, were made self-consistent with spin–orbit coupling, with no atom moved.", "The crystal has an inversion, which with time reversal keeps every level twofold, so no band's spins are split.", "Coordinates of k are in the reciprocal axes of the conventional cell.", "The remaining notes are on the crystal's structure and ground state.", "The gap in r²SCAN+rVV10 is typically 20 to 30% too narrow, by our tests."], "structure": {"cell": {"a": 7.022, "b": 11.386, "c": 11.812, "alpha": 71.78, "beta": 87.56, "gamma": 83.17}, "sites": [["Rb", "2i", 0.1748, 0.0967, 0.2535], ["Rb", "2i", 0.2357, 0.6284, 0.7212], ["Rb", "2i", 0.2516, 0.651, 0.3473], ["Rb", "2i", 0.2515, 0.1559, 0.8563], ["Li", "2i", 0.2784, 0.4779, 0.0702], ["Li", "2i", 0.3285, 0.9896, 0.5863], ["Nb", "2i", 0.2761, 0.2745, 0.4864], ["Nb", "2i", 0.2856, 0.7702, 0.9871], ["S", "2i", 0.0308, 0.6628, 0.992], ["S", "2i", 0.0453, 0.1438, 0.5354], ["S", "2i", 0.2313, 0.8984, 0.1008], ["S", "2i", 0.2471, 0.4045, 0.5986], ["S", "2i", 0.2592, 0.379, 0.288], ["S", "2i", 0.3402, 0.8828, 0.7948], ["S", "2i", 0.4409, 0.8527, 0.4672], ["S", "2i", 0.4644, 0.3765, 0.9335]], "relaxed_in": "r²SCAN+rVV10", "starting_structure": "a measured one from the Crystallography Open Database"}, "values": {"r²SCAN_gap_without_the_coupling_eV": 2.64, "r²SCAN_gap_with_the_coupling_eV": 2.64, "valence_top_at": "Γ", "conduction_bottom_at": "zone-boundary point k = (0.5, 0.5, 0.5)", "valence_spin_splitting_meV": 0, "valence_spin_splitting_coefficient_α_eV_Å": 0, "conduction_spin_splitting_meV": 0, "conduction_spin_splitting_coefficient_α_eV_Å": 0}, "ground_state": {"method": "r²SCAN+rVV10", "program": "dft", "energy_above_hull_meV_per_atom": 0, "magnetic_order": "none"}, "notes_on_the_results": {"notes": ["Without the coupling, neither edge is a threefold level that lies clear of the other bands, so no split-off energy is given."]}, "run_times": {"this_property": ["r²SCAN single point, 2 runs (32 atoms): 10 s (12 k-points) and 38 s (54 k-points) on 16 vCPUs (AMD EPYC).", "r²SCAN single point with band energies, 3 runs (32 atoms, 12 k-points): from 16 s (bands at 29 k-points) to 34 s (bands at 82 k-points) on 16 vCPUs (AMD EPYC), summing to 67 s.", "r²SCAN+SOC single point with band energies (32 atoms, 12 k-points, with a search for the band edges over many further k-points): 41 s on 16 vCPUs (AMD EPYC).", "Together these used 42 vCPU-minutes."]}}